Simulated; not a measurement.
{"formula": "Cs3AuTe2", "space_group": "R-3c", "property": "lattice thermal conductivity", "of": {"temperature_K": 600}, "method": {"name": "the phonons' Boltzmann equation with three-phonon, four-phonon and isotope scattering, and wave-like tunnelling between branches, on forces from r²SCAN+rVV10", "program": "The DFT code, phono3py 4.13 and FourPhonon 1.3, with our own scripts for the force constants", "known_error": "In our tests near 300 K, some in PBEsol, crystals that were too anharmonic for this method or had imaginary modes came out at 0.3 to 4 times the measured value."}, "notes": ["The crystal is taken as perfectly ordered, and any mixing of its elements on one kind of site, as in a solid solution, would usually lower the conductivity, and greatly if their masses differ widely.", "Wavevectors q are in the reciprocal axes of the conventional cell.", "The values leave out spin–orbit coupling.", "The remaining notes are on the crystal's structure and ground state.", "The gap in r²SCAN+rVV10 is typically 20 to 30% too narrow, by our tests.", "With spin–orbit coupling a gap in r²SCAN+rVV10 is usually too narrow, so it needn't be nearer the real one than the gap without."], "caution": "Some of these results are doubtful; see the notes after them.", "values": {"conductivity_W_per_m_K": null}, "structure": {"cell": {"a": 10.362, "c": 19.61}, "sites": [["Cs", "18e", 0.2979, 0, 0.25], ["Au", "6b", 0, 0, 0], ["Te", "12c", 0, 0, 0.1325]], "relaxed_in": "r²SCAN+rVV10", "starting_structure": "a guess, made by putting other elements into another crystal's structure, and relaxing or resizing it with learned potentials"}, "ground_state": {"method": "r²SCAN+rVV10", "program": "dft", "energy_above_hull_meV_per_atom": 0, "magnetic_order": "none"}, "notes_on_the_results": {"notes": ["The conductivity isn't settled, since in displacements as large as thermal motion's at 600 K the cubic forces are 44.2% of the harmonic ones, and we trust force constants of the lattice at rest only up to 30%. The fitted force constants give no imaginary phonon.", "Its phonons' widths are on average 18.4% of their frequencies, counting none as over 100%, where we trust this perturbation theory only up to 8%. Without four-phonon scattering, whose calculated rates are unsure once they are so high, the mean width would be 11.0%. The solution itself came to 0.21 W/(m K), as a mean over directions. That and the figures below may be far off, and count as no values. In our tests, crystals that were too anharmonic mostly came out at 0.4 to 0.9 times their measured conductivities, but CuI at 4 times. The force constants were fitted to the forces in 90 randomly displaced supercells, with Born charges found by perturbation theory with r²SCAN.", "By direction, the solution came to 0.19 W/(m K) in the plane of a and b, and 0.25 along c.", "The heat capacity is 0.82 MJ/(m³ K). In displacements as large as classical thermal motion's, the cubic forces are 44% of the harmonic ones. The strongest bonds set that figure, which says little of a loosely held atom. Over all the modes, most of which carry little heat, the phonons' widths are on average 18.4% of their frequencies, and would be 11.0% without four-phonon scattering. Four-phonon collisions make 37% of the scattering of those that carry the heat.", "Half of the heat is carried by phonons below 13 cm⁻¹, and nine tenths below 39, in a spectrum that reaches 198 and whose widest gap runs from 100 to 148. Half is carried by free paths of over 3.0 nm, in modes that hold 1.5% of the heat capacity. Half is carried by phonons that are faster than 0.91 km/s, and half by those that live longer than 3.0 ps. These medians follow whichever modes still carry the heat, so more scattering can raise them.", "By frequency, in steps of 10 cm⁻¹ from zero, the shares of the heat are 28, 38, 17, 7, 3, 2 and 2%, with 3% above 70. By branch, counted from the lowest at each wavevector, the first 6 carry 14, 26, 25, 4, 6 and 6%, and the other 30 together 19%.", "These are the 8 modes with the largest shares of the heat on this mesh of 735 wavevectors, each with its number of equivalent wavevectors, its frequency, speed and lifetime, and their joint share: branch 3 at q = (1/7, 0, 0), ×6, 11 cm⁻¹, 2.0 km/s, 16 ps, 6.7%; branch 2 at q = (1/7, 0, 0), ×6, 5 cm⁻¹, 0.89 km/s, 51 ps, 4.3%; branch 3 at q = (0, 0, 1/5), ×2, 6 cm⁻¹, 1.8 km/s, 46 ps, 3.4%; branch 3 at q = (0, 1/7, 1/5), ×6, 12 cm⁻¹, 1.9 km/s, 9.2 ps, 2.7%; branch 3 at q = (1/7, 0, 1/5), ×6, 12 cm⁻¹, 1.8 km/s, 8.8 ps, 2.5%; branch 2 at q = (0, 1/7, 1/5), ×6, 5 cm⁻¹, 1.1 km/s, 24 ps, 2.5%; branch 2 at q = (1/7, 0, 1/5), ×6, 6 cm⁻¹, 1.1 km/s, 24 ps, 2.5%; branch 1 at q = (1/7, 0, 1/5), ×6, 5 cm⁻¹, 0.88 km/s, 20 ps, 1.3%. The modes nearest Γ also stand for the longer waves that the mesh misses, so their shares, and those of the lowest frequencies, depend on the mesh. The four-phonon rates are sampled at random, so the lifetime and share of a mode that is scattered mostly that way can be far off.", "It would be 35% higher without four-phonon scattering, the same with one isotope of each element, and 1% lower by relaxation times, which treat every collision as resisting the flow. Tunnelling between modes gives 49% of it, or 0.10 W/(m K), which is left out of the shares of the heat above. Our own correction for the longest sound waves, which phono3py's mesh samples poorly, gives 6% of the conductivity. In grains of 100 nm, whose walls scatter every phonon, it is 0.20 W/(m K), or 95% as much. That includes 0.10 W/(m K) of tunnelling, which was calculated again with the walls' scattering added to the modes' widths. Of the heat in those grains, tunnelling aside, half is carried below 15 cm⁻¹ and nine tenths below 42, and the lowest three branches carry 62%. With tunnelling, the conductivity within such a grain is 0.18 W/(m K) along a, 0.18 along b and 0.24 along c. Tunnelling isn't calculated again for the mean values without four-phonon scattering and with one isotope of each element, but is held at 0.10 W/(m K).", "By the fitted force constants, the lowest optical mode at Γ is 31 cm⁻¹, with 89% of its kinetic energy on Cs and 11% on Te; and the lowest mode of the waves that double the cell, at q = (0, 1/2, 1), is 12 cm⁻¹, moving the atoms mostly along c, with 40% of its kinetic energy on Cs, 34% on Te and 26% on Au. Under 40 cm⁻¹ the fit can be off by tens of cm⁻¹, and can hide a weak instability. A mode can be low because its atoms are heavy, so these shares needn't show which atom is held most loosely.", "At 600 K its phonons are strongly damped. Heat then also shifts their frequencies, which is left out, and can change the value by a third or more.", "A separate calculation of its harmonic spectrum, by frozen waves, found no imaginary mode at its own wavevectors."]}, "run_times": {"this_property": ["Drawing of randomly displaced supercells: 1 s on 4 vCPUs (AMD EPYC).", "r²SCAN+rVV10 single point, 94 runs: from 9 s (36 atoms, 4 k-points) to 63 s (48 atoms, 4 k-points) on 16 vCPUs, summing to 41 min.", "r²SCAN DFPT permittivity and Born charges with their ground state (12 atoms, 3×3×3 k-mesh, further k-points of its own for the field's response): 47 s on 16 vCPUs (Intel Xeon).", "phono3py and FourPhonon, phonon Boltzmann transport with three-phonon scattering and randomly sampled four-phonon processes, after a fit of force constants to given forces (12 atoms, 735 three-phonon q-points): 3.7 min on 16 vCPUs (AMD EPYC).", "Together these used 12 vCPU-hours."]}}